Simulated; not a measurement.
{"formula": "Si", "space_group": "Fd-3m", "property": "a dopant's or impurity's charge states, levels and formation energy", "of": {"defect": "Te on Si's site"}, "series": ["Guests on Si's site in Si (Fd-3m)", "Te on Si's site in different crystals"], "results": {"r²SCAN": {"method": {"name": "r²SCAN supercell at one k-point, searched from several starting structures in PBEsol, corrected for its size, and set against HSE06's band edges, with the energies of the states that are stable or nearly so from a larger supercell of 128 atoms at four k-points", "program": "VASP 6.6.1 for the supercells and the alignment of the band edges, and our DFT code for the host's permittivities, gap in HSE06 and competing phases, with our own scripts for the search, the relaxations and the size correction", "known_error": "As it's run here, against 16 measured levels of s and p elements on a site (12 in Si or Ge), this method was 0.09 eV off on average, or 7% of the gap (34% at worst), where guessing mid-gap is 31% off. That passed our mark. It gave no value for 2 more. The tests of the method as it's run here weren't blind: the calculation, and our rules for which values count, were refined after results on those cases had been seen, though nothing was fitted to them. Formation energies were checked only for 8 interstitial 3d metals in Si, and were 0.43 eV (16%) from measured ones on average, and mostly too low.", "formation_energies": "They are VASP's, all raised by 0.01 eV, which is our DFT code's difference from it on single points at a charge of +2, each with its own elements. That is because VASP's PAW files here are lighter."}, "values": {"host_band_gap_in_HSE06_eV": 1.14, "stable_charges": [2, 1, 0], "further_charges_may_be_stable": true, "transition_levels": [{"charges": "+2/+1", "above_valence_band_eV": 0.64, "below_conduction_band_eV": 0.5}, {"charges": "+1/0", "above_valence_band_eV": 0.94, "below_conduction_band_eV": 0.2}], "formation_energy_with_fermi_level_at_valence_band_top_eV": {"+2": 0.84, "+1": 1.48, "0": 2.42}, "formation_energy_with_fermi_level_in_mid_gap_eV": 1.98, "growth_for_these_energies": {"favours_the_defect": "most", "chemical_potentials_from_elements_at_0_K_eV": {"Te": -0.21, "Si": 0.0}, "in_equilibrium_with": ["solid Si₂Te₃ from our own calculations"]}, "unpaired_electrons": {"+2": 0, "+1": 1, "0": 0}}, "bader_charges": {"method": "Bader's partition of r²SCAN's density in our DFT code, on VASP's structures and spins, in units of e. They are usually much smaller than formal charges.", "doubt": "For this defect, or for many in silicon, our DFT code warned of the partition, or left some electrons in basins without a nucleus. So all these charges may be far off.", "by_the_cell's_charge": {"+2": {"guest": -0.64, "atom_that_it_replaces": 0.0, "nearest_neighbours": [{"element": "Si", "count": 4, "mean_charge": -0.21, "in_the_perfect_crystal": 0.0}]}, "+1": {"guest": -0.55, "atom_that_it_replaces": 0.0, "nearest_neighbours": [{"element": "Si", "count": 4, "mean_charge": -0.29, "in_the_perfect_crystal": 0.0}]}, "0": {"guest": -0.5, "atom_that_it_replaces": 0.0, "nearest_neighbours": [{"element": "Si", "count": 4, "mean_charge": -0.36, "in_the_perfect_crystal": 0.0}]}}}, "second_code": {"method": "Our DFT code repeated the stable states in r²SCAN as single points on VASP's structures and spins, with its own PAW files and its own energies of the elements. It then searched each for a lower electronic state, with the spin free and the atoms held. The structures, the band edges, any change in a larger supercell and any hydrogen-like estimate are taken from the first calculation, so those aren't checked.", "levels_above_valence_band": {"(+2/+1)": {"VASP_eV": 0.64, "dft_eV": 0.64, "difference_as_percent_of_the_gap": -0.1}, "(+1/0)": {"VASP_eV": 0.94, "dft_eV": 0.93, "difference_as_percent_of_the_gap": -1.0}}, "formation_energy_from_the_elements_in_mid_gap": {"VASP_eV": 1.76, "dft_eV": 1.76, "difference_as_percent": 0.3}, "search_by_charge": {"+2": "It found no state more than 0.05 eV lower.", "+1": "It found no state more than 0.05 eV lower.", "0": "It found no state more than 0.05 eV lower."}}, "g0w0": {"method": "Our DFT code ran G₀W₀ from r²SCAN, without spin–orbit coupling, on the host's own cell, with a k-mesh of 5×5×5, and on the defect's closed shells, with the supercell's 54 sites and one k-point. A closed shell's quasiparticle gives the level with the atoms held, and our own code corrects that for the cell's size, taking its charge as a point. VASP's energy of the relaxation that follows is added where an electron leaves, and subtracted where one arrives. A level that takes several electrons at once is the mean of its steps. These levels weren't converged in the cell's size or checked against measurements, and a d or f level can depend strongly on the functional from which G₀W₀ starts.", "host's_gap_eV": 1.29, "levels": {"(+2/+1)": {"r²SCAN's_level_as_percent_of_HSE06's_gap": 56, "G₀W₀'s_level_above_its_valence_band_eV": 0.75, "as_percent_of_its_gap": 58, "steps": [{"from_charge": 2, "to_charge": 1, "G₀W₀'s_level_with_the_atoms_held_eV": 0.82, "r²SCAN's_relaxation_energy_eV": 0.07, "change_in_a_larger_supercell_eV": -0.01}]}}}}, "HSE06": {"method": {"name": "HSE06 supercell at one k-point, with the atoms relaxed from where r²SCAN left them after a search in PBEsol, and corrected for its size, with r²SCAN's changes of energy in a larger supercell of 128 atoms at four k-points", "program": "Our DFT code, after the semilocal runs in VASP 6.6.1, with our own scripts for the search, the relaxations and the size correction", "known_error": "As it's run here, against 18 measured levels of s and p elements on a site (13 in Si or Ge), this method was 0.08 eV off on average, or 9% of the gap (36% at worst), and mostly too high, where guessing mid-gap is 32% off. That passed our mark. The tests of the method as it's run here weren't blind: the calculation, and our rules for which values count, were refined after results on those cases had been seen, though nothing was fitted to them."}, "values": {"host_band_gap_eV": 1.14, "stable_charges": [2, 1, 0], "further_charges_may_be_stable": true, "transition_levels": [{"charges": "+2/+1", "above_valence_band_eV": 0.67, "below_conduction_band_eV": 0.47}, {"charges": "+1/0", "above_valence_band_eV": 0.95, "below_conduction_band_eV": 0.19, "doubt": "One of its states may have a widely spread carrier, so it is less sure"}], "capture_of_a_carrier": {"check_of_the_relaxation_energy": {"method": "r²SCAN in VASP, on its own structures, corrected for each cell's size", "in_the_first_supercell_at_one_k_point_eV": 0.05, "in_128_atoms_with_four_k_points_eV": 0.02}, "charge_before": 1, "captures": "hole", "zero_phonon_line_eV": 0.67, "relaxation_energy_eV": 0.09, "mean_phonon_energy_meV": null, "huang_rhys_factor": null, "classical_barrier_to_nonradiative_capture_eV": null, "emission_peak_if_radiative_eV": 0.59, "emission_width_at_300_K_eV": 0.16}}}, "DD-RSH-CAM": {"method": {"name": "DD-RSH-CAM supercell at one k-point, with the atoms relaxed from where r²SCAN left them after a search in PBEsol, and corrected for its size, with r²SCAN's changes of energy in a larger supercell of 128 atoms at four k-points", "program": "Our DFT code, after the semilocal runs in VASP 6.6.1, with our own scripts for the search, the relaxations and the size correction", "known_error": "As it's run here, against 16 measured levels of s and p elements on a site (13 in Si or Ge), this method was 0.10 eV off on average, or 10% of the gap (42% at worst), and mostly too high, where guessing mid-gap is 31% off. That passed our mark. It gave no value for 2 more. The tests of the method as it's run here weren't blind: the calculation, and our rules for which values count, were refined after results on those cases had been seen, though nothing was fitted to them."}, "values": {"host_band_gap_eV": 1.09, "stable_charges": [2, 1, 0], "further_charges_may_be_stable": true, "transition_levels": [{"charges": "+2/+1", "above_valence_band_eV": 0.62, "below_conduction_band_eV": 0.47}, {"charges": "+1/0", "above_valence_band_eV": 0.86, "below_conduction_band_eV": 0.23, "doubt": "One of its states may have a widely spread carrier, so it is less sure"}], "capture_of_a_carrier": {"check_of_the_relaxation_energy": {"method": "r²SCAN in VASP, on its own structures, corrected for each cell's size", "in_the_first_supercell_at_one_k_point_eV": 0.05, "in_128_atoms_with_four_k_points_eV": 0.02}, "charge_before": 1, "captures": "hole", "zero_phonon_line_eV": 0.62, "relaxation_energy_eV": 0.08, "mean_phonon_energy_meV": null, "huang_rhys_factor": null, "classical_barrier_to_nonradiative_capture_eV": null, "emission_peak_if_radiative_eV": 0.54, "emission_width_at_300_K_eV": 0.15}}}}, "formation_energy_from_the_elements_in_mid_gap": {"about": "The guest comes from its element at 0 K, and any atom that it replaces returns to its own, so no compound limits their chemical potentials. The Fermi level is in the middle of HSE06's gap, and each method has its own lowest charge there. The elements have r²SCAN's structures and magnetic orders in each method, but for weak moments and moves worth under 0.05 eV, and any change that r²SCAN found in a larger supercell is added in each. Unless it's noted otherwise, the r²SCAN and rev-vdW-DF2 values are VASP's, shifted by our DFT code's difference from it on single points in r²SCAN. The HSE06 value comes from the same code and supercells as its levels, with no dispersion forces. The rev-vdW-DF2 value comes from single points in VASP on r²SCAN's structures and spins, at each charge within 0.5 eV of the lowest in r²SCAN. HSE06's and rev-vdW-DF2's formation energies haven't been checked against measurements. The charge in mid-gap is +2 in r²SCAN, +2 in HSE06, +1 in rev-vdW-DF2.", "r²SCAN": {"program": "VASP, shifted towards our DFT code", "charge": 2, "energy_eV": 1.76}, "HSE06": {"program": "our DFT code", "charge": 2, "energy_eV": 1.73, "by_charge_with_fermi_level_at_valence_band_top_eV": {"+2": 0.59, "+1": 1.26, "0": 2.21}}, "rev-vdW-DF2": {"program": "VASP, shifted towards our DFT code", "charge": 1, "energy_eV": 1.81}, "agreement": {"on_the_sign": "they agree", "spread_eV": 0.08, "spread_as_percent_of_the_mean_size": 5}}, "explaining_quantities": {"about": "These are for the first supercell, and the charges that came out stable, except those whose energy is only an estimate. Each functional relaxes from the last one's structure, and stops once it's predicted to gain under 8 meV more (16 in r²SCAN, after its first step), so distances may be a few hundredths of an Å off its own minimum, or still the last one's. One k-point can split bonds that should be equal, by as much as 6% for a soft centre in a narrow gap, and so a splitting of that size doesn't show a real distortion. A guest's move off its site may be false too. Orbitals are Kohn–Sham ones at the supercell's one k-point, which misses the band edges, and count from that functional's own valence-band top with no correction for the cell's charge, so they aren't transition levels. The nearest atoms needn't all be bonded.", "host_band_edges_on_r²SCAN's_structure_with_the_mean_potentials_aligned": {"r²SCAN": {"valence_band_top_eV": 0.0, "conduction_band_bottom_eV": 0.79}, "HSE06": {"valence_band_top_eV": -0.26, "conduction_band_bottom_eV": 0.88}}, "host_static_permittivity_in_r²SCAN_principal_values": [11.7, 11.7, 11.7], "r²SCAN": {"moments_and_shares": "within VASP's atomic spheres", "nearest_atoms_of_the_replaced_atom_Å": {"Si": [2.35, 2.35, 2.36, 2.36]}, "by_charge": {"+2": {"no_atom_moved_in_this_functional": true, "nearest_atoms_Å": {"Si": [2.62, 2.62, 2.62, 2.62]}, "guest_off_its_site_Å": 0.06, "largest_move_of_a_host_atom_Å": 0.3, "the_cell's_moment_μB": 0, "highest_filled_orbital": {"eV": -0.29, "percent_on_the_guest": 2}, "lowest_empty_orbital": {"eV": 0.87, "percent_on_the_guest": 17}}, "+1": {"no_atom_moved_in_this_functional": true, "nearest_atoms_Å": {"Si": [2.63, 2.63, 2.64, 2.64]}, "guest_off_its_site_Å": 0.01, "largest_move_of_a_host_atom_Å": 0.28, "the_cell's_moment_μB": 1, "moment_on_the_guest_μB": 0.04, "highest_filled_orbital": {"eV": 0.74, "percent_on_the_guest": 19}, "lowest_empty_orbital": {"eV": 1.0, "percent_on_the_guest": 13}}, "0": {"no_atom_moved_in_this_functional": true, "nearest_atoms_Å": {"Si": [2.63, 2.64, 2.65, 2.66]}, "guest_off_its_site_Å": 0.04, "largest_move_of_a_host_atom_Å": 0.31, "the_cell's_moment_μB": 0, "highest_filled_orbital": {"eV": 0.87, "percent_on_the_guest": 16}, "lowest_empty_orbital": {"eV": 1.21, "percent_on_the_guest": 5}}}}, "HSE06": {"moments_and_shares": "Hirshfeld's and Voronoi's, in our DFT code", "nearest_atoms_of_the_replaced_atom_Å": {"Si": [2.35, 2.35, 2.36, 2.36]}, "by_charge": {"+2": {"nearest_atoms_Å": {"Si": [2.6, 2.6, 2.61, 2.61]}, "guest_off_its_site_Å": 0.04, "largest_move_of_a_host_atom_Å": 0.27, "the_cell's_moment_μB": 0, "highest_filled_orbital": {"eV": -0.36, "percent_on_the_guest": 1}, "lowest_empty_orbital": {"eV": 1.26, "percent_on_the_guest": 7}}, "+1": {"nearest_atoms_Å": {"Si": [2.6, 2.61, 2.62, 2.63]}, "guest_off_its_site_Å": 0.01, "largest_move_of_a_host_atom_Å": 0.28, "the_cell's_moment_μB": 1, "moment_on_the_guest_μB": 0.09, "highest_filled_orbital": {"eV": 0.88, "percent_on_the_guest": 9}, "lowest_empty_orbital": {"eV": 1.37, "percent_on_the_guest": 5}}, "0": {"nearest_atoms_Å": {"Si": [2.62, 2.62, 2.64, 2.65]}, "guest_off_its_site_Å": 0.05, "largest_move_of_a_host_atom_Å": 0.32, "the_cell's_moment_μB": 0, "highest_filled_orbital": {"eV": 1.02, "percent_on_the_guest": 7}, "lowest_empty_orbital": {"eV": 1.6, "percent_on_the_guest": 2}}}}, "DD-RSH-CAM": {"moments_and_shares": "Hirshfeld's and Voronoi's, in our DFT code", "nearest_atoms_of_the_replaced_atom_Å": {"Si": [2.35, 2.35, 2.36, 2.36]}, "by_charge": {"+2": {"no_atom_moved_in_this_functional": true, "nearest_atoms_Å": {"Si": [2.62, 2.62, 2.62, 2.62]}, "guest_off_its_site_Å": 0.06, "largest_move_of_a_host_atom_Å": 0.3, "the_cell's_moment_μB": 0, "highest_filled_orbital": {"eV": -0.34, "percent_on_the_guest": 1}, "lowest_empty_orbital": {"eV": 1.23, "percent_on_the_guest": 6}}, "+1": {"nearest_atoms_Å": {"Si": [2.61, 2.61, 2.62, 2.63]}, "guest_off_its_site_Å": 0.01, "largest_move_of_a_host_atom_Å": 0.27, "the_cell's_moment_μB": 1, "moment_on_the_guest_μB": 0.08, "highest_filled_orbital": {"eV": 0.79, "percent_on_the_guest": 8}, "lowest_empty_orbital": {"eV": 1.31, "percent_on_the_guest": 5}}, "0": {"nearest_atoms_Å": {"Si": [2.62, 2.62, 2.64, 2.65]}, "guest_off_its_site_Å": 0.05, "largest_move_of_a_host_atom_Å": 0.31, "the_cell's_moment_μB": 0, "highest_filled_orbital": {"eV": 0.91, "percent_on_the_guest": 6}, "lowest_empty_orbital": {"eV": 1.54, "percent_on_the_guest": 2}}}}}, "structure": {"host": {"relaxed_in": "r²SCAN", "relaxed_by": "our DFT code", "origin_choice": 2, "cell": {"a": 5.444}, "sites": [["Si", "8a", 0.125, 0.125, 0.125]], "starting_structure": "a measured one from the Crystallography Open Database"}, "defect_in_r²SCAN": {"supercell_vectors_Å": [[8.167, -8.167, 0.0], [8.167, 0.0, 8.167], [0.0, -8.167, 8.167]], "the_16_nearest_atoms_from_the_guest_by_charge_Å": {"+2": [["Si", -1.5, 1.47, 1.56], ["Si", 1.54, 1.53, -1.46], ["Si", 1.48, -1.49, 1.56], ["Si", -1.54, -1.54, -1.45], ["Si", -0.03, 2.75, -2.7], ["Si", 2.76, -0.03, -2.7], ["Si", 0.01, -2.76, -2.7], ["Si", -2.77, 0.02, -2.7], ["Si", 2.74, -2.75, 0.04], ["Si", -2.75, 2.73, 0.04], ["Si", 2.76, 2.76, 0.11], ["Si", 0.04, 2.74, 2.81], ["Si", -2.77, -2.77, 0.11], ["Si", 2.74, 0.04, 2.81], ["Si", -0.06, -2.76, 2.81], ["Si", -2.76, -0.06, 2.81]], "+1": [["Si", -1.52, -1.52, -1.5], ["Si", 1.53, 1.52, -1.5], ["Si", -1.53, 1.53, 1.51], ["Si", 1.53, -1.53, 1.51], ["Si", -2.75, 0.02, -2.74], ["Si", 0.03, -2.75, -2.74], ["Si", -0.02, 2.75, -2.74], ["Si", 2.76, -0.03, -2.74], ["Si", -2.75, 2.75, -0.01], ["Si", -0.03, -2.75, 2.76], ["Si", -2.75, -0.04, 2.76], ["Si", 0.03, 2.75, 2.76], ["Si", 2.75, 0.03, 2.76], ["Si", -2.75, -2.76, 0.06], ["Si", 2.76, -2.75, -0.01], ["Si", 2.76, 2.76, 0.06]], "0": [["Si", 1.53, 1.53, -1.5], ["Si", -1.51, -1.51, -1.55], ["Si", 1.58, -1.52, 1.49], ["Si", -1.53, 1.59, 1.49], ["Si", -2.73, -2.72, 0.05], ["Si", 0.01, -2.72, 2.75], ["Si", -2.72, 0.0, 2.75], ["Si", -2.72, 0.05, -2.75], ["Si", 0.05, -2.72, -2.75], ["Si", 2.77, 0.05, 2.74], ["Si", 0.0, 2.78, -2.74], ["Si", 2.79, -2.72, -0.02], ["Si", 2.78, 0.0, -2.74], ["Si", 0.05, 2.77, 2.75], ["Si", -2.73, 2.79, -0.02], ["Si", 2.77, 2.77, 0.05]]}}}, "notes": {"on all the methods": ["Charges from +2 to 0 were calculated, in a supercell of 54 atoms whose images lie 11.5 Å apart. There, at one mean-value k-point, away from Γ, VASP relaxed 30 defect structures with PBEsol, and then, with r²SCAN, the best at each charge that the defect held. A relaxation stops, often at its first step in the second functional, once it is predicted to gain under 4 meV more in the first or 8 meV in the second (16 after its first step), and that gain is counted. One that runs out of steps may have up to 50 meV left. The size correction (after Kumagai and Oba) uses a static permittivity of 11.7. Of the structures in PBEsol, 20 began from random distortions, at charges of +2, +1 and 0. Where PBEsol left other forms near the best there, the lowest few were relaxed in r²SCAN too. That stage found no clearly lower state that is counted.", "No run was made at a negative charge, since the search stops where PBEsol shows no level of the defect's own for more electrons, so such a state isn't ruled out.", "Only the nearest neighbours are listed, so longer bonds may be left out.", "Every value leaves out spin–orbit coupling, which in r²SCAN narrows the host's gap by 0.02 eV (2%).", "The host was relaxed with its symmetry kept. On a coarser k-mesh that both codes took, VASP's gap with the supercell's PAW files differs from our DFT code's in HSE06 by +0.010 eV (+0.9%), and in DD-RSH-CAM by +0.034 eV (+3.1%).", "DD-RSH-CAM's share of exact exchange comes from the electronic permittivity in r²SCAN, and wasn't made self-consistent. Fitted to the screening in the random-phase approximation on r²SCAN's bands, its inverse range is 1.23 Å⁻¹.", "The search can still miss a lower structure. In 91 settled defects of a random sample, twelve further random starting structures at each charge that they held lowered the least energy at some Fermi level by over 0.1 eV in 11, in r²SCAN's first supercell. The median of those falls was 0.4 eV (17% of the gap), and the largest 1.9 eV. Counting unstable charges too, 27 of 424 states fell by over 0.1 eV. This record's values include no such further random structures.", "To scale any error here, 0.1 eV is 8.8% of this crystal's gap in HSE06. The tests and other runs of ours that the methods' notes cite mostly used earlier builds of the programs."], "on r²SCAN": ["Aligned by the mean electrostatic potential, HSE06's valence-band top lies 0.26 eV below r²SCAN's, and its conduction-band bottom 0.09 eV above r²SCAN's, whose gap is 0.79 eV with the supercell's settings. Unless it is said below, a deep level stays put while those edges move, so its depth changes by that edge's shift.", "With r²SCAN, VASP also relaxed the states that are stable or nearly so in a larger supercell, of 128 atoms whose images lie 15.4 Å apart, and corrected them likewise. That changed their energies by −0.01 eV at +2, −0.02 eV at +1 and −0.14 eV at 0. In that cell they and the perfect crystal were last relaxed with four k-points in place of one, which by itself changed their energies by up to 0.04 eV. The results include those changes, while the structures and the relaxation that follows a capture are the first cell's. Any other charge takes the change of the nearest one that was repeated. Counting from the valence-band top, the first cell alone gave (+2/+1) at 0.65 eV; (+1/0) at 1.06 eV. A still larger cell might move (+1/0) by up to as much again, either way.", "At a charge of +2, it has 4 Si at 2.62 Å, where Si had 4 Si at 2.36 Å. At a charge of +1, with one unpaired electron and 60% of the atoms' spin on two Si and one Te, it has 4 Si at 2.63 Å, where Si had 4 Si at 2.36 Å. At a charge of 0, it has 4 Si at 2.63 to 2.66 Å, where Si had 4 Si at 2.36 Å.", "At a charge of +1 the defect can capture a hole from the valence-band top, which frees 0.64 eV. The atoms then move, by 0.9 amu^½ Å in mass-weighted distance, and give 0.05 eV to phonons, so the emission peaks at 0.59 eV. They relax too little within the cell for the phonons' energy to be told from noise, but by a classical estimate the band is 0.12 eV wide at half its height at 300 K. As it came, that energy is 47 meV, for a Huang–Rhys factor of 1.2, which is only for information. The two states' parabolas cross 1.6 eV up, which is the classical barrier to capture without light. Any error in HSE06's gap passes into these energies. With so little relaxation the barrier can't be told from noise either. In our tests of an earlier version of this method in GaN, emission peaks were 0.15 to 0.9 eV too low, or 4 to 26% of its gap.", "The chemical potentials rest on energies at 0 K in r²SCAN, by our DFT code, of the elements, the host and any competing phases, each relaxed within its symmetry and searched for lower magnetic states in small cells. Those phases were picked from lists of known and predicted crystals by earlier calculations and learned potentials' estimates, so one may have been missed. Unmeasured cells that seem to be only the host with a little of the guest weren't counted.", "The potentials depend on a compound of which our lists have no measured structure. If it isn't really so stable, the defect would usually cost less."], "on HSE06": ["Our DFT code then relaxed the perfect cell and three of the defect's structures in HSE06, on the same lattice. The perfect cell's atoms hardly moved. The valence-band top is the perfect cell's highest level, moved by HSE06's step from its k-point to the true top, and the gap of 1.1 eV is HSE06's by our DFT code.", "A carrier is widely spread in the hybrid. Such an electron's level is less sure.", "At each structure's end our DFT code searched for a lower electronic state, with the net spin free. The atoms were held in that search, so it can miss a state that is lower only once they have moved. For the states that count it found none more than 0.03 eV lower.", "With r²SCAN, VASP also relaxed the states that are stable or nearly so in a larger supercell, of 128 atoms whose images lie 15.4 Å apart, and corrected them likewise. That changed their energies by −0.01 eV at +2, −0.02 eV at +1 and −0.14 eV at 0. In that cell they and the perfect crystal were last relaxed with four k-points in place of one, which by itself changed their energies by up to 0.04 eV. HSE06 wasn't run in that cell, and its energies at those charges are given the same changes. A still larger cell might move a level by up to as much again, either way. Any other charge takes the change of the nearest one that was repeated.", "As the Fermi level rises through the gap, the defect's charge goes from +2 to +1, then 0. (+2/+1) lies 0.67 eV above the valence-band top and 0.47 eV below the conduction-band bottom. (+1/0) lies 0.95 eV above the valence-band top and 0.19 eV below the conduction-band bottom. No negative state was found to be stable in the gap.", "Counting from the valence-band top, the study from r²SCAN's energies, in the same gap, has (+2/+1) at 0.64 eV; (+1/0) at 0.94 eV.", "At a charge of +2, it has 4 Si at 2.60 Å, where Si had 4 Si at 2.36 Å. At a charge of +1, with one unpaired electron and 36% of the atoms' spin on two Si and one Te, it has 4 Si at 2.62 Å, where Si had 4 Si at 2.36 Å. At a charge of 0, it has 4 Si at 2.62 to 2.65 Å, where Si had 4 Si at 2.36 Å.", "The defect's own relaxation in HSE06 gained 0.00 eV at +2, 0.01 eV at +1 and 0.01 eV at 0. At a charge of 0 a carrier has a wide orbital, which in so small a cell gains up to 0.12 eV too much by exchange with itself, so it may be bound that much less.", "At a charge of +1 the defect can capture a hole from the valence-band top, which frees 0.67 eV. The atoms then move, by 1.0 amu^½ Å in mass-weighted distance, and give 0.09 eV to phonons, so the emission peaks at 0.59 eV. They relax too little within the cell for the phonons' energy to be told from noise, but by a classical estimate the band is 0.16 eV wide at half its height at 300 K. As it came, that energy is 46 meV, for a Huang–Rhys factor of 1.9, which is only for information. The two states' parabolas cross 1.00 eV up, which is the classical barrier to capture without light. Any error in HSE06's gap passes into these energies. With so little relaxation the barrier can't be told from noise either. This hybrid's light, as it's calculated here, wasn't checked against measurement."], "on DD-RSH-CAM": ["Our DFT code then relaxed the perfect cell and three of the defect's structures in DD-RSH-CAM, on the same lattice. The perfect cell's atoms hardly moved. The valence-band top is the perfect cell's highest level, moved by DD-RSH-CAM's step from its k-point to the true top, and the gap of 1.1 eV is DD-RSH-CAM's by our DFT code. DD-RSH-CAM's share of exact exchange falls from 100% at short range to 8% at long range, which is the inverse of the crystal's electronic permittivity, and is half way between at 0.4 Å.", "A carrier is widely spread in the hybrid. Such an electron's level is less sure.", "At each structure's end our DFT code searched for a lower electronic state, with the net spin free. The atoms were held in that search, so it can miss a state that is lower only once they have moved. For the states that count it found none more than 0.03 eV lower.", "With r²SCAN, VASP also relaxed the states that are stable or nearly so in a larger supercell, of 128 atoms whose images lie 15.4 Å apart, and corrected them likewise. That changed their energies by −0.01 eV at +2, −0.02 eV at +1 and −0.14 eV at 0. In that cell they and the perfect crystal were last relaxed with four k-points in place of one, which by itself changed their energies by up to 0.04 eV. DD-RSH-CAM wasn't run in that cell, and its energies at those charges are given the same changes. A still larger cell might move a level by up to as much again, either way. Any other charge takes the change of the nearest one that was repeated.", "As the Fermi level rises through the gap, the defect's charge goes from +2 to +1, then 0. (+2/+1) lies 0.62 eV above the valence-band top and 0.47 eV below the conduction-band bottom. (+1/0) lies 0.86 eV above the valence-band top and 0.23 eV below the conduction-band bottom. No negative state was found to be stable in the gap.", "Counting from the valence-band top, the study from r²SCAN's energies, in HSE06's gap of 1.1 eV, has (+2/+1) at 0.64 eV; (+1/0) at 0.94 eV. That puts (+2/+1) 0.50 eV and (+1/0) 0.20 eV below HSE06's conduction-band bottom.", "At a charge of +2, it has 4 Si at 2.62 Å, where Si had 4 Si at 2.36 Å. At a charge of +1, with one unpaired electron and 32% of the atoms' spin on two Si and one Te, it has 4 Si at 2.62 Å, where Si had 4 Si at 2.36 Å. At a charge of 0, it has 4 Si at 2.62 to 2.65 Å, where Si had 4 Si at 2.36 Å.", "The defect's own relaxation in DD-RSH-CAM gained 0.00 eV at +2, 0.00 eV at +1 and 0.01 eV at 0. At a charge of 0 a carrier has a wide orbital, which in so small a cell gains up to 0.16 eV too much by exchange with itself, so it may be bound that much less.", "At a charge of +1 the defect can capture a hole from the valence-band top, which frees 0.62 eV. The atoms then move, by 1.1 amu^½ Å in mass-weighted distance, and give 0.08 eV to phonons, so the emission peaks at 0.54 eV. They relax too little within the cell for the phonons' energy to be told from noise, but by a classical estimate the band is 0.15 eV wide at half its height at 300 K. As it came, that energy is 46 meV, for a Huang–Rhys factor of 1.7, which is only for information. The two states' parabolas cross 0.94 eV up, which is the classical barrier to capture without light. Any error in DD-RSH-CAM's gap passes into these energies. With so little relaxation the barrier can't be told from noise either. This hybrid's light, as it's calculated here, wasn't checked against measurement."]}, "run_times": ["HSE06 single point, with a search for lower states, in our DFT code (54 atoms): 11 s on one H100.", "HSE06 relaxation, with a search for lower states, in our DFT code (54 atoms): 17 s on one H200.", "HSE06 band edges of the host in our DFT code (2 atoms): 4 s on 16 vCPUs (AMD EPYC).", "HSE06 relaxation, with a search for lower states, in our DFT code, 3 runs (54 atoms): 74 to 174 s each on 8 vCPUs (AMD EPYC).", "DD-RSH-CAM single point, with a search for lower states, in our DFT code, 2 runs (54 atoms): 11 to 16 s each on one H100.", "DD-RSH-CAM relaxation, with a search for lower states, in our DFT code (54 atoms): 11 s on one H100.", "DD-RSH-CAM band edges of the host in our DFT code (2 atoms): 5 s on 16 vCPUs (AMD EPYC).", "DD-RSH-CAM relaxation, with a search for lower states, in our DFT code, 3 runs (54 atoms): 79 to 221 s each on 8 vCPUs (AMD EPYC).", "HSE06 single point, with a search for lower states, in our DFT code (54 atoms): 12 s on one H200.", "HSE06 single point of a reference in our DFT code, 2 runs (2 to 3 atoms): 7 to 22 s each on 8 vCPUs (AMD EPYC).", "r²SCAN single point, with a search for lower states, in our DFT code, 4 runs (54 atoms): 32 to 46 s each on 8 vCPUs (AMD EPYC).", "r²SCAN single point of a reference in our DFT code, 2 runs (2 to 3 atoms): 3 to 5 s each on 8 vCPUs (AMD EPYC).", "G₀W₀ of the host in our DFT code (2 atoms): 4 s on 32 vCPUs (AMD EPYC).", "G₀W₀ of a doped supercell in our DFT code (54 atoms): 14 s on 32 vCPUs (AMD EPYC)."]}